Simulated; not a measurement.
{"formula": "CaBi2NiO6", "space_group": "P2_1/c", "property": "orbital make-up of the electronic states", "method": {"name": "r²SCAN+U (U = 2.4 eV on Ni), with Löwdin's projections of the states", "program": "our DFT code", "known_error": "In our tests on eleven compounds of Cr to Ni, VASP's U, which acts on other orbitals than our DFT code's, gave the d states 1 to 9 points more of the valence edge, in one made the lowest empty state another band's, and moved the d states' centre up by up to 0.4 eV and the anion's p down by up to 0.6 in the five where those were compared, while another choice of orbitals often changes a share by 10 to 60% of itself."}, "notes": ["Our DFT code projects the states on free atoms' orbitals, made orthogonal by Löwdin's method, and our own script averages over energy, so counts and shares are approximate.", "A shell's centre is the mean energy of the middle 80% of its filled states, over all its element's atoms, and its marks are the means around their 10% and 90% points. Its count includes its share of the bonds, so a formally empty shell has one too.", "What a shell has below the lowest energy that is counted, as in the 2s bands of N, O and F, is left out, so its count can be short.", "Energies are from the valence-band top, and states are counted down to −12 eV, or −17 for Bi 6s. A shell may have gaps between its marks, so its centre is a mean and needn't be a level. Weight in a distant band can pull a mark far out, and the centre too.", "The U lowers the filled states of the shell that it acts on and raises the empty ones, so these figures depend on its size.", "The shares of the highest filled and the lowest empty state are means over any states that are degenerate with them. Those within 0.3 eV can differ, since a flatter band nearby can outweigh that state.", "The rest of the states lies in shells that aren't named, such as most elements' outer s, or in no orbital, as between the atoms. Most metals' empty p shells aren't projected on, so their neighbours' counts and shares take in part of that weight.", "The empty d shell of Ca is projected on for the shares, and not for the counts.", "The d shell of Ca is wide enough to take in part of the neighbours' states, so its weight in the filled states can be too high.", "These states are calculated without spin–orbit coupling, which would split Bi 6p.", "The remaining notes are on the crystal's structure and ground state.", "In a compound of low-spin Fe, Co or Ni without moments, the gap in r²SCAN+U can be too wide as well as too narrow."], "caution": "The crystal's structure or ground state is in some doubt; see the notes after the results.", "values": {"filled_shells": {"Bi 6s": {"electrons_per_atom": 1.7, "centre_eV": -8.5, "lower_mark_eV": -10.0, "upper_mark_eV": -1.1}, "Bi 6p": {"electrons_per_atom": 1.4, "centre_eV": -3.53, "lower_mark_eV": -5.5, "upper_mark_eV": -1.4}, "Ni 3d": {"electrons_per_atom": 7.9, "centre_eV": -4.04, "lower_mark_eV": -5.5, "upper_mark_eV": -1.8}, "O 2p": {"electrons_per_atom": 5.0, "centre_eV": -2.72, "lower_mark_eV": -5.3, "upper_mark_eV": -0.7}}, "shares_within_0.3_eV_of_the_valence_band_top_percent": {"O 2p": 76, "Bi 6s": 12, "Ni 3d": 5, "Bi 6p": 3, "Ca 3d": 1, "the rest": 2}, "shares_within_0.3_eV_of_the_conduction_band_bottom_percent": {"Ni 3d": 47, "O 2p": 40, "Bi 6p": 4, "Ca 3d": 2, "the rest": 7}, "shares_of_the_highest_filled_state_percent": {"O 2p": 78, "Bi 6s": 14, "Ni 3d": 3, "Bi 6p": 3, "Ca 3d": 1, "the rest": 2}, "shares_of_the_lowest_empty_state_percent": {"Ni 3d": 47, "O 2p": 32, "Bi 6p": 7, "Ca 3d": 2, "Bi 6s": 1, "the rest": 11}}, "structure": {"cell": {"a": 5.279, "b": 6.143, "c": 9.618, "beta": 123.52}, "sites": [["Ca", "2a", 0, 0, 0], ["Bi", "4e", 0.2081, 0.0677, 0.7208], ["Ni", "2d", 0.5, 0, 0.5], ["O", "4e", 0.1804, 0.16, 0.4842], ["O", "4e", 0.2409, 0.7535, 0.428], ["O", "4e", 0.3653, 0.0644, 0.2777]], "relaxed_in": "r²SCAN+U (U = 2.4 eV on Ni)", "starting_structure": "a calculated one from the Open Quantum Materials Database"}, "ground_state": {"method": "r²SCAN+U", "program": "our DFT code", "energy_above_hull_meV_per_atom": 106, "magnetic_order": "none"}, "notes_on_the_results": {"notes": ["The remaining notes are on the crystal's structure and ground state.", "Started from a learned potential's guess instead, DFT relaxes the crystal into another form, with space group P2_1/c and 13.22 Å³ per atom, which is 4 meV per atom lower."]}, "run_times": {"this_property": ["Our DFT code, r²SCAN+U single point with density of states, 2 runs (20 atoms, 60 k-points, 693-point k-mesh for the density of states): 40 to 41 s each on 16 vCPUs (AMD EPYC).", "Of these, the runs added for the analysis of the shells (methods run: r²SCAN+U) used 11 vCPU-minutes.", "Of these, the runs added for the analysis of the band edges (methods run: r²SCAN+U) used 11 vCPU-minutes.", "A calculation may also rest on runs that weren't added for it."]}}